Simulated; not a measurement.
{"formula": "AgTaF6", "space_group": "P-31c", "property": "Bader charges", "method": {"name": "r²SCAN, with Bader's analysis of the density", "program": "our DFT code", "known_error": "In our tests on over 100 crystals, our DFT code's and VASP's mean charges of an element differed by 0.01 e in the median, and by about 0.3 e at most, in perchlorates, where our DFT code's match a calculation with all the electrons."}, "notes": ["A Bader charge is not an oxidation state: in a salt it's usually smaller, and in an alloy it also counts how the atoms share the space.", "Our own script averages the atoms' charges, and gives any maximum of the density on a bond between two like atoms of a non-metal or metalloid to those atoms.", "The values leave out spin–orbit coupling.", "The remaining notes are on the crystal's structure and ground state.", "r²SCAN puts Cu's and Ag's filled d levels too high, so such a compound's gap is typically 1 to 2 eV too narrow, and can close.", "With spin–orbit coupling a gap in r²SCAN is usually too narrow, so it needn't be nearer the real one than the gap without."], "values": {"mean_charges_e": {"Ag": 0.87, "Ta": 3.29, "F": -0.69}, "mean_basin_volumes_Å3": {"Ag": 20.8, "Ta": 8.7, "F": 16.2}}, "structure": {"cell": {"a": 5.284, "c": 10.812}, "sites": [["Ag", "2c", "1/3", "2/3", 0.25], ["Ta", "2b", 0, 0, 0], ["F", "12i", 0.0047, 0.2957, 0.103]], "relaxed_in": "r²SCAN", "starting_structure": "a calculated one from the Alexandria database"}, "ground_state": {"method": "r²SCAN", "program": "our DFT code", "energy_above_hull_meV_per_atom": 6, "magnetic_order": "none"}, "notes_on_the_results": {"notes": ["The basins leave out 3% of the cell, where the density is under 0.001 electrons per bohr³.", "The remaining notes are on the crystal's structure and ground state.", "The crystal lies 6 meV per atom above another structure of this formula, a measured one (COD 1509333) in space group P4_2/mcm."]}, "run_times": {"this_property": ["Our DFT code, r²SCAN single point with Bader charges (16 atoms, 196 k-points): 16 s on 4 vCPUs (AMD EPYC)."]}}